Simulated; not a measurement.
{"formula": "RhSnIrO6", "space_group": "P4_2nm", "property": "electric field gradients and quadrupole couplings", "method": {"name": "r²SCAN", "program": "dft", "known_error": "These runs use the DFT code's usual PAW data, as the ground state did."}, "notes": ["The gradients are for atoms at rest. Vzz is the tensor's principal value of largest size. A coupling is the size of eQVzz/h, for the isotope's tabulated quadrupole moment Q (Stone, IAEA, INDC(NDS)-0833, 2021). A site's number counts its element's sites in the structure's order.", "Spin–orbit coupling is left out, which can move the gradients at and beside Sn and Ir. In our tests it moved some heavy elements' by next to nothing, and Bi's in Bi₂Se₃ by over half.", "The gradients are those of the magnetic state, whose order, uneven filling of the orbitals or slight distortion can give a site a gradient or an asymmetry that the structure's symmetry forbids. Where it makes a site's atoms differ, the largest is given. An NQR line leaves out the hyperfine field of that order, which would split it.", "The gradient at Ir depends on how its open d shell is filled, which spin–orbit coupling, left out here, can change. In our tests on four salts of Fe with nearly degenerate d orbitals, the splittings were mostly 1.6 to 3 times too large.", "The remaining notes are on the crystal's structure and ground state.", "Without a U, r²SCAN can turn an insulating oxide or halide with moments into a metal.", "The magnetic orders were compared without spin–orbit coupling, which is strong on Ir, and can change which is lowest.", "r²SCAN can give a metal moments that are too large, or that the real one lacks, and can choose the wrong order."], "caution": "Some of these results are doubtful; see the notes after them.", "values": {"sites": {"Rh": {"Vzz_1e21_V_per_m2": 0.79, "asymmetry": 0.16}, "Sn": {"Vzz_1e21_V_per_m2": 8.87, "asymmetry": 0.39}, "Ir": {"Vzz_1e21_V_per_m2": -16.0, "asymmetry": 0.87, "Vzz_axis": "along c", "isotope": "191Ir", "quadrupole_coupling_size_MHz": 315, "highest_NQR_line_MHz": 176}, "O1": {"Vzz_1e21_V_per_m2": -9.5, "asymmetry": 0.24, "isotope": "17O", "quadrupole_coupling_size_MHz": 5.88, "highest_NQR_line_MHz": 1.74}, "O2": {"Vzz_1e21_V_per_m2": -10.1, "asymmetry": 0.48, "isotope": "17O", "quadrupole_coupling_size_MHz": 6.23, "highest_NQR_line_MHz": 1.8}, "O3": {"Vzz_1e21_V_per_m2": -10.2, "asymmetry": 0.5, "isotope": "17O", "quadrupole_coupling_size_MHz": 6.3, "highest_NQR_line_MHz": 1.81}}}, "structure": {"cell": {"a": 4.586, "c": 9.5}, "sites": [["Rh", "2a", 0, 0, 0], ["Sn", "2a", 0, 0, 0.3313], ["Ir", "2a", 0, 0, 0.6636], ["O", "4c", 0.1852, 0.1852, 0.8302], ["O", "4c", 0.1932, 0.1932, 0.502], ["O", "4c", 0.199, 0.199, 0.163]], "relaxed_in": "r²SCAN", "starting_structure": "a calculated one from the Alexandria database"}, "ground_state": {"method": "r²SCAN", "program": "dft", "energy_above_hull_meV_per_atom": 69, "magnetic_order": "antiferromagnetic"}, "notes_on_the_results": {"notes": ["By Löwdin's projections in the DFT code, Ir's d orbitals hold 6.86 electrons, and dxy + dx²−y² − (dxz + dyz)/2 − dz² is −0.06, with z along the axis of Vzz. These counts move charge from anions to cations, so they compare only between sites with like neighbours, and to about 0.03 electron. A positive imbalance makes Vzz more positive, but uneven p orbitals, which aren't counted, often outweigh it.", "The gradient at Ir is less sure than the known error says.", "At Rh, Sn, O1, O2 and O3, a coarser mesh of k-points may change the gradient by up to a quarter, or by 0.04 × 10²¹ V/m² where it is small.", "Where the asymmetry is near 1, Vzz's sign and axis say little.", "The remaining notes are on the crystal's structure and ground state.", "We don't give the band gap with spin–orbit coupling, which is in doubt."]}, "run_times": {"this_property": ["r²SCAN single point with electric field gradients (36 atoms, 243 k-points, spin-polarised): 63 s on 16 vCPUs (Intel Xeon).", "r²SCAN single point with electric field gradients on a coarser k-mesh as a check (36 atoms, 147 k-points, spin-polarised): 5.0 min on 4 vCPUs (Intel Xeon).", "r²SCAN single point (36 atoms, 243 k-points, spin-polarised): 54 s on 16 vCPUs (AMD EPYC).", "Together these used 51 vCPU-minutes."]}}